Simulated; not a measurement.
{"material": "amorphous Al₀.₉Ti₀.₁O₁.₅₅ on GaN", "family": "amorphous insulators on GaN and silicon carbide", "design": {"channel": "GaN", "host": "Al", "guest": "Ti", "share": 0.1, "nitrogen": 0}, "what": "one cell of amorphous Al₀.₉Ti₀.₁O₁.₅₅", "formula": "Al44Ti5O76", "method": "Quenched from the melt with the learned potential PET-MAD, which also gave the vibrations, and relaxed with its cell in r²SCAN (our DFT code). The gap with vibrations is from one snapshot, so its difference from the gap at rest is noisy. A gap is at Γ. It passes over one filled level for every 20 anions, and up to as many empty ones that are spread over fewer than ten atoms. Our DFT code is version 0.2.0, and VASP is version 6.6.1, in our patched build r10. PET-MAD gives forces in two ways, as the gradient of its energy and by a quicker direct prediction, which needn't agree with it. This cell was quenched with the gradient, and the glasses in the method's own check against measurements with the direct forces. The optical permittivity is from r²SCAN in VASP.", "check_against_measurements": {"summary": "Barriers for holes were compared with 18 photoemission values from three groups, mostly of simple oxides on GaN. A change of insulator within one group's values was 0.63 eV off, against 1.03 eV for predicting no change, but among the metal oxides alone it was hardly better than predicting no change. Barriers for electrons failed the same check (1.6 eV off, no better than no change), and oxynitrides, the interface's own dipole and the other properties are unchecked.", "properties": {"barrier for holes": {"bar": "missed, with an error in a change of 0.63 eV, where 0.5 was allowed and predicting no change gives 1.03", "least_change_taken_as_resolved": "0.65 eV"}}, "failed": {"barrier for electrons": "an error in a change of 1.63 eV, against a bar of 0.50 and 1.60 for predicting no change"}}, "known_limit": "Against 12 measured cases on GaN and SiC, ten of this method's conduction edges were within about 0.8 eV, as often high as low. MgO's was about 3 eV too low, and that of an oxide of Al and Ti 1.5 eV too high. So a change in the barrier for electrons between insulators was no better than predicting none.", "caveats": ["By our own rule, a cell is partly crystallised if its cations' strongest Bragg peak is over half a perfect crystal's. Glassy ones have 0.15 to 0.4 of it, and some lie between.", "The hybrid's gaps of these glasses can miss those of real films by about 2 eV either way. Silica's is 9.9 eV against a measured 8.9 (Afanas'ev and Stesmans, 2000), and MgO's barriers on GaN are 2.3 eV for holes and 0.1 for electrons, against a measured 1.2 and 2.8 (Supardan and colleagues, 2019)."], "quench_ps": 13.8, "partly_crystallised": false, "density_g_cm3": 3.104, "optical_permittivity_zz": 2.986, "gap_ev": {"r2scan": 3.549, "hse06": 4.903, "dielectric_dependent_pbe0": 6.574, "dielectric_dependent_pbe0_with_vibrations": 6.496}, "cations": {"Al": {"anions_around": 4.523, "median_bond_angstrom": 1.808}, "Ti": {"anions_around": 4.8, "median_bond_angstrom": 1.858}}, "largest_force_left_ev_angstrom": 0.028, "structure_from_learned_potential": {"lattice_angstrom": [[11.241, 0.0, 0.0], [0.0, 11.241, 0.0], [0.0, 0.0, 11.241]], "sites_fractional": [["Al", 0.1628, 0.7414, 0.4933], ["O", 0.6422, 0.413, 0.3384], ["O", 0.9028, 0.671, 0.0223], ["O", 0.7407, 0.0055, 0.4761], ["Al", 0.6759, 0.3329, 0.65], ["Al", 0.6569, 0.5486, 0.8019], ["O", 0.9116, 0.0654, 0.798], ["Al", 0.6424, 0.134, 0.5177], ["Al", 0.7155, 0.5102, 0.2416], ["Al", 0.8501, 0.0733, 0.3719], ["Al", 0.5341, 0.648, 0.5786], ["O", 0.5326, 0.0366, 0.5943], ["O", 0.3633, 0.9082, 0.6549], ["O", 0.1629, 0.9498, 0.3248], ["O", 0.9824, 0.1899, 0.0199], ["Al", 0.377, 0.779, 0.7477], ["Al", 0.2585, 0.1284, 0.8518], ["O", 0.1711, 0.3403, 0.9581], ["Al", 0.3878, 0.6955, 0.3353], ["Al", 0.8175, 0.5451, 0.9969], ["O", 0.6903, 0.5656, 0.0965], ["Al", 0.6501, 0.9046, 0.0851], ["O", 0.3345, 0.4503, 0.869], ["O", 0.9167, 0.9546, 0.2714], ["O", 0.7719, 0.6415, 0.3135], ["O", 0.9372, 0.5322, 0.4763], ["O", 0.4233, 0.3288, 0.3474], ["Ti", 0.666, 0.7714, 0.3508], ["O", 0.581, 0.2907, 0.5376], ["O", 0.2018, 0.3923, 0.3803], ["O", 0.1032, 0.786, 0.6267], ["O", 0.765, 0.8762, 0.9773], ["O", 0.0135, 0.381, 0.8194], ["Al", 0.9206, 0.6484, 0.3753], ["O", 0.2724, 0.3936, 0.6414], ["O", 0.2665, 0.21, 0.2421], ["O", 0.3181, 0.7837, 0.4538], ["O", 0.0926, 0.3297, 0.1673], ["O", 0.5581, 0.7922, 0.5033], ["Al", 0.527, 0.3987, 0.4395], ["Al", 0.18, 0.8693, 0.9151], ["O", 0.2462, 0.7664, 0.8227], ["O", 0.989, 0.5692, 0.2428], ["Al", 0.038, 0.6338, 0.1047], ["Al", 0.9624, 0.413, 0.2102], ["Al", 0.9272, 0.8265, 0.0062], ["Ti", 0.606, 0.1943, 0.0197], ["Al", 0.394, 0.0336, 0.0168], ["Al", 0.2328, 0.2765, 0.0936], ["Al", 0.9358, 0.0892, 0.1592], ["O", 0.7977, 0.1376, 0.2251], ["O", 0.5438, 0.69, 0.2995], ["O", 0.1618, 0.5591, 0.7531], ["O", 0.8025, 0.2306, 0.4355], ["O", 0.396, 0.0478, 0.8457], ["O", 0.4008, 0.0407, 0.1778], ["Al", 0.6864, 0.8378, 0.8321], ["O", 0.5644, 0.0333, 0.0301], ["O", 0.6734, 0.6232, 0.6545], ["Al", 0.0869, 0.056, 0.4179], ["Al", 0.4792, 0.3983, 0.857], ["O", 0.4061, 0.6326, 0.0335], ["O", 0.5811, 0.4183, 0.7351], ["O", 0.2921, 0.1562, 0.0047], ["O", 0.9605, 0.0077, 0.4961], ["Al", 0.4991, 0.9863, 0.7441], ["Al", 0.3885, 0.7778, 0.0831], ["O", 0.8166, 0.3978, 0.6282], ["Al", 0.0168, 0.3389, 0.9757], ["Al", 0.2716, 0.548, 0.6373], ["O", 0.9325, 0.6244, 0.7153], ["O", 0.0481, 0.7917, 0.1315], ["O", 0.1848, 0.5865, 0.5108], ["O", 0.044, 0.3598, 0.5754], ["Ti", 0.4499, 0.1749, 0.2815], ["O", 0.5438, 0.7947, 0.0553], ["Al", 0.0035, 0.0685, 0.9216], ["O", 0.5056, 0.2587, 0.9189], ["Al", 0.572, 0.64, 0.0099], ["Al", 0.8437, 0.9138, 0.5555], ["O", 0.5594, 0.5102, 0.9235], ["Ti", 0.4377, 0.9157, 0.5137], ["Ti", 0.7634, 0.1139, 0.8071], ["O", 0.9604, 0.9794, 0.0422], ["O", 0.7941, 0.4859, 0.8513], ["Al", 0.8991, 0.3565, 0.4928], ["O", 0.3484, 0.81, 0.229], ["Al", 0.9112, 0.4669, 0.7415], ["Al", 0.297, 0.5177, 0.0153], ["O", 0.1976, 0.224, 0.7483], ["Al", 0.1765, 0.2739, 0.5983], ["O", 0.0364, 0.8044, 0.8857], ["Al", 0.1283, 0.2644, 0.316], ["O", 0.5215, 0.8299, 0.7879], ["O", 0.9348, 0.4497, 0.0483], ["O", 0.7913, 0.8424, 0.6975], ["O", 0.1462, 0.0198, 0.8777], ["Al", 0.3137, 0.9546, 0.2771], ["O", 0.1636, 0.5907, 0.0322], ["O", 0.8311, 0.764, 0.49], ["Al", 0.8164, 0.6957, 0.6362], ["O", 0.1665, 0.1734, 0.4774], ["O", 0.3189, 0.5759, 0.2825], ["O", 0.0465, 0.7509, 0.3813], ["O", 0.7167, 0.1819, 0.6682], ["Al", 0.7127, 0.2649, 0.287], ["O", 0.6782, 0.8813, 0.2381], ["O", 0.0248, 0.1384, 0.2941], ["O", 0.6496, 0.9989, 0.8072], ["Al", 0.0884, 0.469, 0.458], ["O", 0.6758, 0.6859, 0.8838], ["O", 0.327, 0.4024, 0.1215], ["Al", 0.0404, 0.8607, 0.2689], ["O", 0.3913, 0.0202, 0.3976], ["O", 0.9916, 0.3572, 0.3612], ["O", 0.4855, 0.5374, 0.4873], ["O", 0.7462, 0.2061, 0.9389], ["Al", 0.0849, 0.7025, 0.7584], ["O", 0.3999, 0.6459, 0.6689], ["Al", 0.1876, 0.3985, 0.806], ["Al", 0.3161, 0.4259, 0.279], ["O", 0.8075, 0.382, 0.2175], ["O", 0.3079, 0.8936, 0.012], ["O", 0.589, 0.1534, 0.3647], ["O", 0.5749, 0.2448, 0.1706]]}, "structure_after_r2scan": {"lattice_angstrom": [[11.056, 0.068, 0.056], [0.068, 11.31, 0.087], [0.056, 0.087, 11.305]], "sites_fractional": [["Al", 0.1617, 0.7394, 0.4937], ["O", 0.64, 0.4158, 0.3413], ["O", 0.9027, 0.6722, 0.0254], ["O", 0.7418, 0.0093, 0.4759], ["Al", 0.6734, 0.3325, 0.6486], ["Al", 0.6575, 0.5483, 0.8009], ["O", 0.9126, 0.0658, 0.7977], ["Al", 0.6412, 0.1359, 0.5178], ["Al", 0.7123, 0.5123, 0.2418], ["Al", 0.8551, 0.0775, 0.3733], ["Al", 0.5334, 0.6463, 0.5766], ["O", 0.531, 0.0357, 0.5934], ["O", 0.3608, 0.9079, 0.655], ["O", 0.1648, 0.9508, 0.3239], ["O", 0.9829, 0.1896, 0.0216], ["Al", 0.3768, 0.7779, 0.7469], ["Al", 0.2578, 0.1296, 0.8557], ["O", 0.1709, 0.3392, 0.9589], ["Al", 0.3868, 0.6945, 0.3364], ["Al", 0.8186, 0.5476, 0.9952], ["O", 0.6894, 0.5662, 0.0963], ["Al", 0.6501, 0.9022, 0.0825], ["O", 0.3344, 0.452, 0.8697], ["O", 0.9175, 0.957, 0.2716], ["O", 0.7737, 0.6405, 0.3111], ["O", 0.9368, 0.5341, 0.4773], ["O", 0.423, 0.3317, 0.3441], ["Ti", 0.6675, 0.7698, 0.3489], ["O", 0.5745, 0.2919, 0.5398], ["O", 0.2021, 0.3931, 0.3787], ["O", 0.1016, 0.7839, 0.6259], ["O", 0.7649, 0.8732, 0.9736], ["O", 0.0141, 0.3801, 0.8184], ["Al", 0.9225, 0.6477, 0.3732], ["O", 0.2739, 0.3931, 0.6428], ["O", 0.2681, 0.2083, 0.2445], ["O", 0.318, 0.7814, 0.4545], ["O", 0.0927, 0.327, 0.17], ["O", 0.5594, 0.7904, 0.5019], ["Al", 0.5214, 0.3999, 0.4406], ["Al", 0.179, 0.8702, 0.9146], ["O", 0.2449, 0.7662, 0.8238], ["O", 0.9919, 0.5683, 0.2426], ["Al", 0.0394, 0.637, 0.1066], ["Al", 0.9625, 0.4139, 0.2101], ["Al", 0.9256, 0.8272, 0.0063], ["Ti", 0.6074, 0.1938, 0.0209], ["Al", 0.395, 0.0319, 0.0179], ["Al", 0.2329, 0.276, 0.0946], ["Al", 0.935, 0.0884, 0.1606], ["O", 0.7973, 0.1416, 0.2279], ["O", 0.5454, 0.6863, 0.3012], ["O", 0.1625, 0.5596, 0.7533], ["O", 0.8018, 0.2326, 0.4378], ["O", 0.3965, 0.0475, 0.8468], ["O", 0.4043, 0.0408, 0.1777], ["Al", 0.6881, 0.8358, 0.8293], ["O", 0.5672, 0.0335, 0.0289], ["O", 0.6735, 0.6218, 0.6526], ["Al", 0.0924, 0.0553, 0.4212], ["Al", 0.4808, 0.3986, 0.8586], ["O", 0.4056, 0.6328, 0.0336], ["O", 0.5818, 0.4189, 0.7362], ["O", 0.2912, 0.1547, 0.0076], ["O", 0.9639, 0.0044, 0.4968], ["Al", 0.4974, 0.9845, 0.743], ["Al", 0.387, 0.7761, 0.084], ["O", 0.8156, 0.3978, 0.6285], ["Al", 0.0141, 0.3381, 0.9741], ["Al", 0.2737, 0.5467, 0.6371], ["O", 0.9327, 0.6236, 0.7147], ["O", 0.0489, 0.7932, 0.1321], ["O", 0.1857, 0.5849, 0.5111], ["O", 0.0445, 0.3595, 0.5753], ["Ti", 0.4493, 0.1784, 0.2789], ["O", 0.5441, 0.7935, 0.0538], ["Al", 0.0003, 0.0697, 0.9237], ["O", 0.5056, 0.2585, 0.9202], ["Al", 0.5719, 0.6396, 0.0074], ["Al", 0.8435, 0.9123, 0.5524], ["O", 0.5593, 0.51, 0.9234], ["Ti", 0.4389, 0.9148, 0.5146], ["Ti", 0.7612, 0.1123, 0.8052], ["O", 0.9547, 0.9801, 0.0432], ["O", 0.7963, 0.4856, 0.8521], ["Al", 0.8982, 0.3561, 0.4938], ["O", 0.3515, 0.8105, 0.2299], ["Al", 0.9118, 0.4669, 0.7392], ["Al", 0.2978, 0.5183, 0.0138], ["O", 0.1986, 0.2242, 0.7502], ["Al", 0.1789, 0.2732, 0.6006], ["O", 0.0335, 0.8069, 0.8846], ["Al", 0.1273, 0.2649, 0.3196], ["O", 0.5216, 0.8286, 0.7866], ["O", 0.9346, 0.4492, 0.0481], ["O", 0.7922, 0.8397, 0.6934], ["O", 0.1454, 0.0206, 0.8805], ["Al", 0.318, 0.9541, 0.2768], ["O", 0.1624, 0.5904, 0.03], ["O", 0.8295, 0.7643, 0.4862], ["Al", 0.8175, 0.6946, 0.6323], ["O", 0.1682, 0.1744, 0.4797], ["O", 0.3188, 0.5785, 0.2787], ["O", 0.0482, 0.75, 0.3792], ["O", 0.7144, 0.1819, 0.6668], ["Al", 0.7116, 0.2677, 0.289], ["O", 0.6784, 0.8791, 0.2349], ["O", 0.0226, 0.139, 0.3009], ["O", 0.65, 0.996, 0.8042], ["Al", 0.089, 0.4696, 0.4589], ["O", 0.678, 0.6841, 0.8818], ["O", 0.3271, 0.4022, 0.1205], ["Al", 0.0428, 0.8621, 0.2685], ["O", 0.3926, 0.0169, 0.3974], ["O", 0.9898, 0.3591, 0.3623], ["O", 0.479, 0.5377, 0.489], ["O", 0.7484, 0.2015, 0.9381], ["Al", 0.0855, 0.7035, 0.7597], ["O", 0.3998, 0.6461, 0.6697], ["Al", 0.1879, 0.3991, 0.8069], ["Al", 0.3152, 0.4299, 0.2757], ["O", 0.8057, 0.3839, 0.2177], ["O", 0.3064, 0.8931, 0.013], ["O", 0.5881, 0.1579, 0.3661], ["O", 0.5737, 0.2473, 0.1702]]}, "run_times": ["r²SCAN and HSE06 on the channel's crystal in our DFT code (4 atoms): 11 s on 16 vCPUs (Intel Xeon).", "melt and quench of the insulator on the channel with PET-MAD, 10 runs (302 atoms): 1,320 to 2,757 s each on 16 vCPUs (AMD EPYC).", "r²SCAN relaxation of the stack in our DFT code, 10 runs (392 atoms): 227 to 658 s each on 16 vCPUs (AMD EPYC, Intel Xeon).", "melt, quench and vibrations of the glass with PET-MAD, on its energy's gradient, 6 runs (125 atoms): 5,654 to 5,824 s each on 4 vCPUs (AMD EPYC).", "r²SCAN relaxation of the glass in our DFT code, 6 runs (125 atoms): 121 to 263 s each on 16 vCPUs (AMD EPYC, Intel Xeon).", "levels of the glass in our DFT code, once with HSE06 and twice with dielectric-dependent PBE0, 6 runs (125 atoms): 168 to 220 s each on 16 vCPUs (AMD EPYC)."]}